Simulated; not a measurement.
{"material": "amorphous In₅₀Sn₅₀ oxide", "family": "amorphous oxide semiconductors", "design": {"base": "In", "second": "Sn", "second_percent": 50, "third": null, "third_percent": 0, "fourth": null, "fourth_percent": 0}, "nominal_atomic_percent": {"In": 18.18, "O": 63.64, "Sn": 18.18}, "method": "The learned potential PET-MAD-S 1.6 cooled 6 melts of about 99 atoms (starting temperature 3500 to 3900 K) at 76 to 690 K/ps, with its pressure corrected to DFT's, to 45% of their starting temperature, and then to 300 K in a few ps. r²SCAN+rVV10 then relaxed each glass's atoms and volume at 0 K. Springs kept the hot anions from pairing. So fast a quench leaves more disorder than a real glass has, and the composition may really crystallise or unmix. VASP then calculated the cells in r²SCAN+rVV10 at one k-point, without spin. A cell counts as relaxed if no force is over 0.15 eV/Å. A learned potential proposes how the ions follow a strain or a field, and directions in which it slides are pinned. That can leave one cell's modulus a fifth too high. The moduli are Voigt's averages, an upper bound. Neighbours are counted within 1.32 times the cation's usual distance to its three nearest anions, and their means are over the cations. The mean bond length averages each kind of bond's median. The formation energy is from the elements' crystals and molecules, whose runs had their own cutoff and k-meshes, with no correction. The electrons' responses are plain r²SCAN's. ε∞ is from our DFT code, by perturbation theory on a 3×3×3 mesh, with the cells as VASP had relaxed them. The ions' part of κ is VASP's, with Born charges from a finite field at one k-point. The spectrum is VASP's, of independent electrons on a 3×3×3 mesh, with the empty bands raised by HSE06's shift. Tauc's line is fitted where α is 30,000 to 200,000 per cm, and no gap is given where it ends well below the cells' lowest transitions. The index is at 633 nm, from our DFT code's ε∞, with that spectrum's dispersion.", "check_against_measurements": {"summary": "Against measurements on dense films and bulk glasses of oxides and oxynitrides, this method's mean error, and its root-mean-square error in a change, were: density 1% low and 5% (45 cases); Young's modulus 18% low and 21% (29 cases); index 1% high and 3% (34 cases); dielectric constant κ 3% low and 37% (76 cases); Tauc gap 13% low and 23% (31 cases, and 1 with no value). Over amorphous materials of all sorts, they were 1% high and 2% for 50 bond lengths, and 1% high and 13% for 53 coordination numbers. No formation energy or thermal conductivity was compared. Those cases had ε∞ from VASP's finite field at one k-point, so the index and κ with our DFT code's ε∞ haven't been compared with measurements.", "properties": {"density": {"bar": "met", "least_change_taken_as_resolved": "12%"}, "Young's modulus": {"bar": "missed, with an error in a change of 21% (23% among films), against a bar of 11% and 64% for predicting no change", "least_change_taken_as_resolved": "26%"}, "refractive index": {"bar": "missed, with an error in a change of 4.1% among films, against a bar of 3.5% and 19% for predicting no change", "least_change_taken_as_resolved": "7%"}, "dielectric constant κ": {"bar": "missed, with an error in a change of 37% (45% among films), against a bar of 15% and 90% for predicting no change", "least_change_taken_as_resolved": "57%"}, "mean bond length": {"bar": "missed, with an error in a change of 2.7% among films, against a bar of 2% and 22% for predicting no change", "least_change_taken_as_resolved": "4%"}, "mean coordination number": {"bar": "missed, with an error in a change of 13% (15% among films), against a bar of 10% and 69% for predicting no change", "least_change_taken_as_resolved": "17%"}}}, "density_g_per_cm3": {"mean": 6.786, "standard_error": 0.046, "cells": 6}, "youngs_modulus_gpa": {"mean": 115.496, "standard_error": 4.541, "cells": 6}, "refractive_index": {"mean": 2.186, "standard_error": 0.015, "cells": 4}, "static_dielectric_constant": {"mean": 16.28, "standard_error": 0.924, "cells": 4}, "mean_coordination": {"mean": 5.782, "standard_error": 0.036, "cells": 6}, "mean_bond_length_angstrom": {"mean": 2.111, "standard_error": 0.003, "cells": 6}, "formation_energy_ev_per_atom": {"mean": -1.772, "standard_error": 0.007, "cells": 6}, "reuss_lower_bound_on_youngs_modulus_gpa": 105.921, "neighbours": {"In": {"O": {"number": 5.787, "median_distance_angstrom": 2.161}}, "O": {"In": {"number": 1.653, "median_distance_angstrom": 2.161}, "Sn": {"number": 1.651, "median_distance_angstrom": 2.06}}, "Sn": {"O": {"number": 5.778, "median_distance_angstrom": 2.06}}}, "notes_on_the_results": {"remarks": ["2 of the 6 melts showed Bragg peaks at first, and ended amorphous only when cooled again, faster.", "HSE06's highest filled and lowest empty levels at Γ, which may be a defect's, lie 2.10, 2.06, 2.22, 1.91 eV apart in the cells. It puts the six levels on each side of the gap 1.10 eV further apart, on average, than r²SCAN does.", "No Tauc gap is given, since the fitted line ends below the cells' lowest transitions.", "The cells' own indices are 2.206, 2.203, 2.141, 2.194, and those cells' mean density is 6.820 g/cm³."]}, "run_times": ["melt and quench on the learned potential PET-MAD-S 1.6 (99 atoms): 2,568 s on 16 vCPUs (Intel Xeon).", "r²SCAN response to a field in our DFT code, 4 runs (99 atoms): 30 to 33 s each on one H100."]}